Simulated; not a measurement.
{"series": "Wet etching of SiH₃–SnH₃, with 3 further water molecules", "what_changes": "the etchant", "about": "These values are gathered from the members' own records, and the series may have further members that aren't given here. A pair of members is compared in the methods that have both. The methods disagree on it if two put it in opposite orders, each by more than any stated margin, and it's otherwise too close to tell if one is within that margin. Signs are counted likewise. A percentage is null where the mean size is within the margin. Agreement between methods doesn't show that they're right.", "quantities": [{"quantity": "the free-energy barrier at 25 °C, in kJ/mol, as the largest rise from the separate reactants, their complex or an intermediate", "methods_and_checks": ["Each cluster is a free molecule, whose name gives the bond that breaks after a dash, or as atoms 1 and 2 of its SMILES, and one step's rate isn't a film's etch rate. The functionals' values are def2-TZVPD single points by PySCF 2.15.1, in SMD water unless another continuum is named, on B3LYP-D4's structures, which a learned potential proposed, and with B3LYP-D4's vibrations. Any CCSD(T) is Psi4 1.11's DLPNO, with MP2's correction to the basis limit and ωB97M-V's solvation. The separate reactants are the cluster alone, and the etchant with its waters, each at 1 mol/L but for water, which is pure. Every method's barrier is along the path whose top is the lowest found by ωB97M-V, though it may start from a minimum beside that path, and every method's highest free energy is on that same path, which needn't be the lowest by the other methods. These calculations missed their check against measurements. ωB97M-V's barriers are 13 kJ/mol (17%) off on average for molecules in water, and order 49 of 53 clearly different pairs rightly, but its differences are about as far off as the measured ones are large. Against films' etch rates it's 27 kJ/mol (30%) off for Si, Ge and their compounds, and 44 (54%) too low for metals' oxides. It orders only 24 of 35 clear pairs of films rightly, and wrongly makes nitride faster than silica in dilute HF, and Ge slower than Si in H₂O₂.", {"for": ["OH⁻"], "about": "Water's own path also runs in such a bath, so a barrier above water's doesn't mean that this etchant slows the step."}, {"for": ["H₂O₂, as an oxidant", "HO₂⁻, as an oxidant", "peracetic acid, as an oxidant"], "about": "In our oxidations by peroxides, ωB97M-V is on average 14 kJ/mol (about 12% of the barrier) above CCSD(T) at 100 highest saddles whose O–O is over 1.7 Å, by up to 49, but on average level with it at 292 shorter ones. So a barrier with a long O–O is probably too high, and its choice between two mechanisms with unlike O–O lengths is unreliable."}, {"for": ["H₂O₂, as an oxidant", "HO₂⁻, as an oxidant", "peracetic acid, as an oxidant"], "about": "The products' complex is the lowest oxidised form that was found, which may lie further steps beyond the last saddle."}], "members": [{"member": "water", "note": "Direct.", "ωB97M-V": 76.5, "PBE0-D3(BJ)": 73.8, "r²SCAN-D4": 67.0, "LC-ωPBE-D3(BJ)": 92.0, "CCSD(T)": 84.9, "ωB97M-V in C-PCM": 77.9}, {"member": "OH⁻", "note": "Associative. Its record lists a doubt.", "ωB97M-V": 52.7, "PBE0-D3(BJ)": 55.2, "r²SCAN-D4": 51.3, "LC-ωPBE-D3(BJ)": 58.7, "CCSD(T)": 57.9, "ωB97M-V in C-PCM": 44.7}, {"member": "HF", "note": "Associative. Its record lists a doubt.", "ωB97M-V": 78.0, "PBE0-D3(BJ)": 87.4, "r²SCAN-D4": 76.3, "LC-ωPBE-D3(BJ)": 101.7, "CCSD(T)": 84.2, "ωB97M-V in C-PCM": 89.5}, {"member": "F⁻", "note": "Associative.", "ωB97M-V": 61.8, "PBE0-D3(BJ)": 65.4, "r²SCAN-D4": 54.5, "LC-ωPBE-D3(BJ)": 76.6, "CCSD(T)": 68.7, "ωB97M-V in C-PCM": 49.3}, {"member": "HF₂⁻", "note": "Associative.", "ωB97M-V": 69.6, "PBE0-D3(BJ)": 67.1, "r²SCAN-D4": 61.7, "LC-ωPBE-D3(BJ)": 82.6, "CCSD(T)": 77.7, "ωB97M-V in C-PCM": 57.5}, {"member": "H₂O₂, as an oxidant", "note": "Oxidation in several steps.", "ωB97M-V": 120.3, "PBE0-D3(BJ)": 109.0, "r²SCAN-D4": 88.0, "CCSD(T)": 121.4, "ωB97M-V in C-PCM": 121.7}, {"member": "HO₂⁻, as an oxidant", "note": "Oxidation in several steps.", "ωB97M-V": 44.1, "PBE0-D3(BJ)": 45.7, "r²SCAN-D4": 42.7, "LC-ωPBE-D3(BJ)": 80.1, "CCSD(T)": 49.2, "ωB97M-V in C-PCM": 40.3}, {"member": "peracetic acid, as an oxidant", "note": "Oxidation in several steps.", "ωB97M-V": 101.6, "PBE0-D3(BJ)": 95.1, "LC-ωPBE-D3(BJ)": 115.2, "ωB97M-V in C-PCM": 110.4}]}, {"quantity": "the path's highest free energy above the separate reactants at 25 °C, in kJ/mol", "methods_and_checks": ["Each cluster is a free molecule, whose name gives the bond that breaks after a dash, or as atoms 1 and 2 of its SMILES, and one step's rate isn't a film's etch rate. The functionals' values are def2-TZVPD single points by PySCF 2.15.1, in SMD water unless another continuum is named, on B3LYP-D4's structures, which a learned potential proposed, and with B3LYP-D4's vibrations. Any CCSD(T) is Psi4 1.11's DLPNO, with MP2's correction to the basis limit and ωB97M-V's solvation. The separate reactants are the cluster alone, and the etchant with its waters, each at 1 mol/L but for water, which is pure. Every method's barrier is along the path whose top is the lowest found by ωB97M-V, though it may start from a minimum beside that path, and every method's highest free energy is on that same path, which needn't be the lowest by the other methods. These calculations missed their check against measurements. ωB97M-V's barriers are 13 kJ/mol (17%) off on average for molecules in water, and order 49 of 53 clearly different pairs rightly, but its differences are about as far off as the measured ones are large. Against films' etch rates it's 27 kJ/mol (30%) off for Si, Ge and their compounds, and 44 (54%) too low for metals' oxides. It orders only 24 of 35 clear pairs of films rightly, and wrongly makes nitride faster than silica in dilute HF, and Ge slower than Si in H₂O₂.", {"for": ["OH⁻"], "about": "Water's own path also runs in such a bath, so a barrier above water's doesn't mean that this etchant slows the step."}, {"for": ["H₂O₂, as an oxidant", "HO₂⁻, as an oxidant", "peracetic acid, as an oxidant"], "about": "In our oxidations by peroxides, ωB97M-V is on average 14 kJ/mol (about 12% of the barrier) above CCSD(T) at 100 highest saddles whose O–O is over 1.7 Å, by up to 49, but on average level with it at 292 shorter ones. So a barrier with a long O–O is probably too high, and its choice between two mechanisms with unlike O–O lengths is unreliable."}, {"for": ["H₂O₂, as an oxidant", "HO₂⁻, as an oxidant", "peracetic acid, as an oxidant"], "about": "The products' complex is the lowest oxidised form that was found, which may lie further steps beyond the last saddle."}], "members": [{"member": "water", "ωB97M-V": 76.5, "PBE0-D3(BJ)": 73.8, "r²SCAN-D4": 67.0, "LC-ωPBE-D3(BJ)": 92.0, "CCSD(T)": 84.9, "ωB97M-V in C-PCM": 77.9}, {"member": "OH⁻", "ωB97M-V": 52.7, "PBE0-D3(BJ)": 55.2, "r²SCAN-D4": 51.3, "LC-ωPBE-D3(BJ)": 58.7, "CCSD(T)": 57.9, "ωB97M-V in C-PCM": 44.7}, {"member": "HF", "ωB97M-V": 78.0, "PBE0-D3(BJ)": 87.4, "r²SCAN-D4": 76.3, "LC-ωPBE-D3(BJ)": 101.7, "CCSD(T)": 84.2, "ωB97M-V in C-PCM": 89.5}, {"member": "F⁻", "ωB97M-V": 61.8, "PBE0-D3(BJ)": 65.4, "r²SCAN-D4": 54.5, "LC-ωPBE-D3(BJ)": 76.6, "CCSD(T)": 68.7, "ωB97M-V in C-PCM": 49.3}, {"member": "HF₂⁻", "ωB97M-V": 69.6, "PBE0-D3(BJ)": 67.1, "r²SCAN-D4": 61.7, "LC-ωPBE-D3(BJ)": 82.6, "CCSD(T)": 77.7, "ωB97M-V in C-PCM": 57.5}, {"member": "H₂O₂, as an oxidant", "ωB97M-V": 120.3, "PBE0-D3(BJ)": 109.0, "r²SCAN-D4": 88.0, "CCSD(T)": 121.4, "ωB97M-V in C-PCM": 121.7}, {"member": "HO₂⁻, as an oxidant", "ωB97M-V": 44.1, "PBE0-D3(BJ)": 45.7, "r²SCAN-D4": 42.7, "LC-ωPBE-D3(BJ)": 80.1, "CCSD(T)": 49.2, "ωB97M-V in C-PCM": 40.3}, {"member": "peracetic acid, as an oxidant", "ωB97M-V": 101.6, "PBE0-D3(BJ)": 95.1, "LC-ωPBE-D3(BJ)": 115.2, "ωB97M-V in C-PCM": 110.4}]}, {"quantity": "the free energy of the whole reaction with the neutral reagent, between separate molecules with no explicit water at 25 °C, in kJ/mol", "methods_and_checks": ["Each cluster is a free molecule, whose name gives the bond that breaks after a dash, or as atoms 1 and 2 of its SMILES, and one step's rate isn't a film's etch rate. The functionals' values are def2-TZVPD single points by PySCF 2.15.1, in SMD water unless another continuum is named, on B3LYP-D4's structures, which a learned potential proposed, and with B3LYP-D4's vibrations. Any CCSD(T) is Psi4 1.11's DLPNO, with MP2's correction to the basis limit and ωB97M-V's solvation. The separate reactants are the cluster alone, and the etchant with its waters, each at 1 mol/L but for water, which is pure.", "Against eight measured equilibria, ωB97M-V's net reactions are 28 kJ/mol (109%) too favourable for the four in which HF replaces a borate's OH, and 6 (47%) off on average for the rest.", {"for": ["HF"], "about": "Against the NBS tables (Wagman et al., J. Phys. Chem. Ref. Data 11, Suppl. 2, 1982), ωB97M-V in SMD hydrates a lone HF 14 kJ/mol (43%) too weakly, and a water 4 kJ/mol (16%) too strongly, which by itself makes the side with HF too high."}], "members": [{"member": "water", "ωB97M-V": -59.1, "PBE0-D3(BJ)": -42.0, "r²SCAN-D4": -54.1, "LC-ωPBE-D3(BJ)": -51.2, "CCSD(T)": -53.8, "ωB97M-V in C-PCM": -63.1}, {"member": "HF", "ωB97M-V": -91.5, "PBE0-D3(BJ)": -72.4, "r²SCAN-D4": -87.2, "LC-ωPBE-D3(BJ)": -82.4, "CCSD(T)": -86.5, "ωB97M-V in C-PCM": -92.6}, {"member": "H₂O₂, as an oxidant", "ωB97M-V": -420.9, "PBE0-D3(BJ)": -398.8, "r²SCAN-D4": -412.9, "LC-ωPBE-D3(BJ)": -415.6, "CCSD(T)": -433.1, "ωB97M-V in C-PCM": -414.0}, {"member": "peracetic acid, as an oxidant", "ωB97M-V": -424.2, "PBE0-D3(BJ)": -399.9, "r²SCAN-D4": -406.8, "LC-ωPBE-D3(BJ)": -420.0, "CCSD(T)": -433.7, "ωB97M-V in C-PCM": -415.5}], "agreement": {"margin": 4.0, "all methods": {"on_each_member's_sign": {"agree": 4, "disagree": 0}, "on_each_pair's_order": {"agree": 5, "disagree": 1}}, "PBE0-D3(BJ) against ωB97M-V": {"on_each_member's_sign": {"agree": 4, "disagree": 0}, "on_each_pair's_order": {"agree": 5, "disagree": 0, "too_close_to_tell": 1}, "mean_difference": 20.6, "mean_absolute_difference_as_percent_of_the_mean_size": 8.3, "mean_absolute_difference_in_changes_between_members_as_percent_of_their_mean_size": 1.7}, "r²SCAN-D4 against ωB97M-V": {"on_each_member's_sign": {"agree": 4, "disagree": 0}, "on_each_pair's_order": {"agree": 5, "disagree": 0, "too_close_to_tell": 1}, "mean_difference": 8.67, "mean_absolute_difference_as_percent_of_the_mean_size": 3.5, "mean_absolute_difference_in_changes_between_members_as_percent_of_their_mean_size": 3.0}, "LC-ωPBE-D3(BJ) against ωB97M-V": {"on_each_member's_sign": {"agree": 4, "disagree": 0}, "on_each_pair's_order": {"agree": 5, "disagree": 0, "too_close_to_tell": 1}, "mean_difference": 6.62, "mean_absolute_difference_as_percent_of_the_mean_size": 2.7, "mean_absolute_difference_in_changes_between_members_as_percent_of_their_mean_size": 1.2}, "CCSD(T) against ωB97M-V": {"on_each_member's_sign": {"agree": 4, "disagree": 0}, "on_each_pair's_order": {"agree": 5, "disagree": 0, "too_close_to_tell": 1}, "mean_difference": -2.85, "mean_absolute_difference_as_percent_of_the_mean_size": 3.2, "mean_absolute_difference_in_changes_between_members_as_percent_of_their_mean_size": 4.7}, "ωB97M-V in C-PCM against ωB97M-V": {"on_each_member's_sign": {"agree": 4, "disagree": 0}, "on_each_pair's_order": {"agree": 5, "disagree": 0, "too_close_to_tell": 1}, "mean_difference": 2.62, "mean_absolute_difference_as_percent_of_the_mean_size": 2.1, "mean_absolute_difference_in_changes_between_members_as_percent_of_their_mean_size": 3.2}}}]}